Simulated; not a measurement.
{"formula": "Mg3AgAu5", "space_group": "P6_3/mcm", "property": "plasma frequency and Fermi velocity", "method": {"name": "r²SCAN", "program": "The DFT code and BoltzTraP2 26.3.1", "known_error": "In our tests on 28 metals, its plasma frequencies missed the measured ones by 13% in the median and were mostly too high, most of all in the magnets Fe and FeSn, at 1.7 and 2.6 times the measured."}, "notes": ["BoltzTraP2 interpolated the bands from 360 irreducible k-points. The sums over the Fermi surface are at 300 K, without spin–orbit coupling. The plasma frequency is Drude's, unscreened. All electrons are taken to have one mean free path λ, which isn't calculated. Correlations that make electrons heavier are left out."], "values": {"plasma_frequency_eV": 6.64, "rms_fermi_velocity_1e5_m_per_s": 10.2, "resistivity_times_mean_free_path_1e-16_ohm_m2": 12.1, "lowest_plasma_frequency_eV": 6.5, "highest_plasma_frequency_eV": 6.71, "resistivity_times_mean_free_path_along_best_axis_1e-16_ohm_m2": 11.7, "resistivity_times_mean_free_path_along_worst_axis_1e-16_ohm_m2": 12.3}, "structure": {"cell": {"a": 8.014, "c": 5.662}, "sites": [["Mg", "6g", 0.3471, 0, 0.25], ["Ag", "2b", 0, 0, 0], ["Au", "4d", "1/3", "2/3", 0], ["Au", "6g", 0.6806, 0, 0.25]], "relaxed_in": "r²SCAN", "starting_structure": "a calculated one from the Alexandria database"}, "ground_state": {"method": "r²SCAN", "program": "dft", "energy_above_hull_meV_per_atom": 25, "magnetic_order": "none"}, "notes_on_the_results": {"notes": ["The plasma frequency is 6.71 eV in the ab plane and 6.50 along c, with a root mean square of 6.64. On their own k-mesh, these sums have 0.29 states per eV and atom at the Fermi level.", "The resistivity times λ is 12.3 × 10⁻¹⁶ Ω m² in the ab plane and 11.7 along c, with a harmonic mean of 12.1."]}, "run_times": {"this_property": ["r²SCAN single point with band energies, 7 runs (18 atoms, 175 k-points): from 8 s (bands at 35 k-points) to 1.9 min (bands at 320 k-points) on 16 vCPUs, summing to 4.9 min.", "BoltzTraP2, band interpolation and Boltzmann transport, 4 runs (18 atoms, 8 bands): from 10 s (35 irreducible k-points) to 15 s (360 irreducible k-points) on 4 vCPUs (AMD EPYC), summing to 50 s.", "Together these used 82 vCPU-minutes."]}}